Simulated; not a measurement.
{"formula": "YSc2N3", "space_group": "P-3m1", "property": "spin–orbit splittings at the band edges", "method": {"name": "r²SCAN with spin–orbit coupling", "program": "dft", "known_error": "In our tests on 11 semiconductors with no atom heavier than tellurium, r²SCAN's split-off energies were typically 5% under the measured ones (in Carrier and Wei, arXiv:cond-mat/0403409), while its gaps are usually too narrow, and its spin splittings have had only one test against measurement (Sakano et al., arXiv:1205.3005)."}, "notes": ["The bands, and so the gap, were made self-consistent with spin–orbit coupling, with no atom moved.", "The crystal has an inversion, which with time reversal keeps every level twofold, so no band's spins are split."], "caution": "The crystal's structure or ground state is in some doubt; see the notes after the results.", "values": {"r²SCAN_gap_without_the_coupling_eV": 0.36, "r²SCAN_gap_with_the_coupling_eV": 0.35, "valence_top_at": "Γ", "conduction_bottom_at": "M", "valence_spin_splitting_meV": 0, "valence_spin_splitting_coefficient_α_eV_Å": 0, "conduction_spin_splitting_meV": 0, "conduction_spin_splitting_coefficient_α_eV_Å": 0}, "structure": {"cell": {"a": 3.278, "c": 8.029}, "sites": [["Y", "1a", 0, 0, 0], ["Sc", "2d", "1/3", "2/3", 0.3404], ["N", "1b", 0, 0, 0.5], ["N", "2d", "1/3", "2/3", 0.8198]], "relaxed_in": "r²SCAN", "starting_structure": "a calculated one from the Open Quantum Materials Database"}, "ground_state": {"method": "r²SCAN", "program": "dft", "energy_above_hull_meV_per_atom": 54, "magnetic_order": "none"}, "notes_on_the_results": {"notes": ["Without the coupling, the valence edge at Γ has three levels within 44 meV. With it, the second pair of levels there lies 37 meV lower than the first, and the third 67 meV lower. The closest fit to one threefold level has a split-off energy of 38 meV. That doesn't count as a value, since unrelated levels can fit so small an energy by chance.", "Without the coupling, the conduction edge isn't a threefold level that lies clear of the other bands, so it gets no split-off energy.", "The remaining notes are on the crystal's structure and ground state.", "In r²SCAN, a gap as narrow as this crystal's is often half the real one, or less."]}, "run_times": {"this_property": ["r²SCAN+SOC single point with band energies (6 atoms, 243 k-points, with a search for the band edges over many further k-points): 7 s on 16 vCPUs (AMD EPYC)."]}}